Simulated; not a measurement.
{"step": "CF3* → CF2* + F*", "face": "Rh(111)", "about": "Part of a network of reactions for the thermal atomic layer deposition of Rh on itself. The slab was cut from the crystal at rev-vdW-DF2's lattice (a = 3.811 Å), and is 6.6 Å thick, with its lowest 50% of atoms held. In rev-vdW-DF2's tests of this slab with Cl, CO and an adatom, a finer k-mesh than the energies' moved an energy of adsorption by up to 0.01 eV (0.6%), a wider cell (where the site was the same) by 0.04 eV (2.1%), and more held layers by 0.06 eV (3.0%), where the percentages are of those energies' mean size. The clean slab has no moment in rev-vdW-DF2, but r²SCAN+rVV10 has a magnetic state that is 3 meV an atom lower, which isn't used.", "method": "Plane-wave PAW DFT in our DFT code. rev-vdW-DF2 made the structures and vibrations, from starts that learned potentials proposed, and r²SCAN+rVV10, optB88-vdW and RPBE are single points on those structures. optB88-vdW is close kin to rev-vdW-DF2, so their agreement shows little, and RPBE has no dispersion, so it binds large fragments too weakly. A star marks what is adsorbed. Each fragment is alone in its cell on a clean face, where a film that grows is crowded and rough. Energies are electronic, with no zero-point energy unless they say so. The slab is Rh64, with its lowest 32 atoms held, in a cell of 1.01 nm² by 22.5 Å, with a dipole correction. Its k-mesh is 2×2 shifted for structures and 3×3 shifted for energies, which are extrapolated from a Gaussian smearing of 0.2 eV. Each energy had a search for lower electronic states. rev-vdW-DF2's also tested for a magnet, and the other methods have spin only where it found one. Wavenumbers are with the slab held still, so by the reduced mass the stretch of a bond to one of its atoms is too low, by up to about half where that atom is much the lighter. Reactants and products are each at their lowest found, and apart, from runs that aren't among those timed here. Atoms count as bonded within 1.22 times the sum of their covalent radii plus 0.1 Å, and hollows of different stacking aren't told apart.", "search": "The learned potential PET-MAD began 18 scans and 40 guesses with the bonds half made, and refined the lowest, which it also tried at 24 other places. Another learned potential climbed from 32 copies of the lowest tops. DFT tried 2 of the lowest paths, and a lower one may exist. Moves between sites and conformers are taken to be faster than the step. One calculator jumped between all these structures, which is the likely cause of any warning on its trajectory's energy.", "known_errors": ["Against 15 barriers of small molecules on Ru, Rh, Ir and NiAl, derived from measurements (three are those of functionals that match molecular beams, one of them RPBE), the mean absolute error was 0.41 eV (46% of the mean size) in rev-vdW-DF2, 0.50 (55%) in r²SCAN+rVV10, 0.35 (39%) in optB88-vdW and 0.16 (18%) in RPBE. On average rev-vdW-DF2 put the 7 from the gas 0.56 eV (77%) too low, the 5 splittings on the surface 0.29 eV (31%) too low and the 3 recombinations 0.28 eV (22%) too high. In rev-vdW-DF2, 29 differences between them of over 0.2 eV (0.87 on average) were 58% off, and 86% had the right sign. So rev-vdW-DF2 missed our pass mark (0.2 eV and 25%, with differences under 50% off and 85% right in sign). RPBE met it. Trends between faces are barely tested. No measured case had a halogen, a precursor or a large ligand, or was on Mo or a silicide.", "A random 162 steps were searched again on PET-MAD alone, about three times as hard and from another seed. In rev-vdW-DF2 its top was over 0.1 eV lower (about 14% of a typical barrier) in 24, and that much higher in 11. Only 10 of the lower ones were converged saddles that lead to the products, and those were at most 0.5 eV lower.", "As a test of the program alone, VASP made r²SCAN+rVV10 single points on the same structures for 1099 steps of smaller fragments without spin. Its barriers differed from our DFT code's by a mean 0.004 eV (0.6% of their mean size), and by at most 0.03."], "outcome": "The top is a saddle that was converged on DFT's forces, with a negative curvature along its mode. DFT relaxations from its two sides gave the structures before and after it. Those could stop at 0.05 eV/Å, so either may be a shelf and no true minimum.", "top_above_the_reactants_eV": {"rev-vdW-DF2": 0.35, "r²SCAN+rVV10": 0.34, "optB88-vdW": 0.34, "RPBE": 0.45, "range": "0.11 eV, 30% of their mean size (0.01 eV without RPBE)"}, "reaction_energy_eV": {"rev-vdW-DF2": -0.09, "r²SCAN+rVV10": -0.21, "optB88-vdW": -0.09, "RPBE": 0.11, "range": "0.32 eV, 256% of their mean size (0.12 eV without RPBE)", "signs": "differ, but only by RPBE's"}, "rates": {"about": "By transition-state theory, at kT/h over the highest in free energy of the top and the two sides, with no tunnelling, diffusion or count of equivalent paths. Where two fragments meet, a constant is per site, and is to be multiplied by both coverages. The adsorbate's atoms vibrate harmonically on a rigid slab, with imaginary modes and those under 50 cm⁻¹ raised to that, which understates the entropy of what is loosely bound.", "°C": [200, 300, 400], "forward": {"rev-vdW-DF2_zero_point_change_to_the_top_eV": -0.04, "rev-vdW-DF2_prefactor_over_the_top_at_300_°C_per_s": "3.6e+12", "log10_rate_constant_per_s": {"rev-vdW-DF2": [9.2, 9.8, 10.3], "r²SCAN+rVV10": [9.3, 9.9, 10.3], "optB88-vdW": [9.3, 9.9, 10.4], "RPBE": [8.1, 8.9, 9.5], "range": [1.2, 1.0, 0.9], "range_without_RPBE": [0.1, 0.1, 0.1]}}, "backward": {"rev-vdW-DF2_zero_point_change_to_the_top_eV": 0.02, "rev-vdW-DF2_prefactor_over_the_top_at_300_°C_per_s": "4.4e+12", "log10_rate_constant_per_s": {"rev-vdW-DF2": [7.7, 8.6, 9.2], "r²SCAN+rVV10": [6.6, 7.6, 8.4], "optB88-vdW": [7.9, 8.8, 9.3], "RPBE": [8.8, 9.5, 9.9], "range": [2.2, 1.9, 1.5], "range_without_RPBE": [1.3, 1.2, 0.9]}}}, "in_rev-vdW-DF2": {"apart": {"CF3*": "C to 1 Rh", "F*": "F to 3 Rh", "CF2*": "C to 2 Rh"}, "along_the_path": {"before": {"eV_against_the_top_on_the_structures_mesh": -0.34, "parting_C2–F4_Å": 1.37, "bonded": "C to 1 Rh"}, "top": {"eV_against_the_top_on_the_structures_mesh": 0.0, "parting_C2–F4_Å": 1.94, "bonded": "C to 1 Rh; F to 1 Rh"}, "after": {"eV_against_the_top_on_the_structures_mesh": -0.13, "parting_C2–F4_Å": 2.74, "bonded": "C to 1 Rh; F to 1 Rh"}}, "at_the_top": {"bonds_to_the_slab_Å": {"C2–Rh(s)": [1.93], "F4–Rh(s)": [2.08]}, "own_bonds_Å": {"F1–C2": 1.32, "C2–F3": 1.32}, "bader_charge_e": -0.51, "bader_charges_e": {"F1": -0.63, "C2": 1.33, "F3": -0.63, "F4": -0.57}, "work_function_eV": {"clean": 5.43, "with_it": 5.66}, "d_band_centre_of_the_bonded_atoms_when_clean_eV": -1.77, "largest_move_of_a_slab_atom_Å": 0.17, "wavenumbers_cm-1": "244i 53 65 101 215 262 301 326 506 648 1104 1129", "structure_Å": "F1 0.00 0.00 2.85; C2 -0.84 -0.65 2.07; F3 -1.83 -1.10 2.84; F4 0.16 -2.31 2.09; Rh(s) -1.00 -0.36 0.17; Rh(s) 0.35 -2.69 0.06"}}, "run_times": ["a search for a fragment's poses with the learned potential PET-MAD (68 atoms): 298 s on 16 vCPUs (AMD EPYC).", "a search for a step's saddles with the learned potential PET-MAD (68 atoms): 244 s on 16 vCPUs (AMD EPYC).", "rev-vdW-DF2 search for a saddle and its ends in our DFT code, with the learned potential PET-MAD choosing the steps (68 atoms): 382 s on 16 vCPUs (AMD EPYC).", "rev-vdW-DF2 relaxation of a slab in our DFT code (64 atoms): 27 s on 16 vCPUs (AMD EPYC).", "rev-vdW-DF2 single point on a slab in our DFT code, with a search for lower electronic states, 3 runs (64 to 68 atoms): 21 to 401 s each on 16 vCPUs (AMD EPYC).", "r²SCAN+rVV10 single point on a slab in our DFT code, with a search for lower electronic states, 2 runs (64 to 68 atoms): 103 to 353 s each on 16 vCPUs (AMD EPYC, Intel Xeon).", "optB88-vdW single point on a slab in our DFT code, with a search for lower electronic states, 2 runs (64 to 68 atoms): 43 to 142 s each on 16 vCPUs (AMD EPYC, Intel Xeon).", "RPBE single point on a slab in our DFT code, with a search for lower electronic states, 2 runs (64 to 68 atoms): 26 to 39 s each on 16 vCPUs (AMD EPYC).", "searches for saddles and their ends with a learned potential, and not DFT (68 atoms): 5 s on one shared H100.", "rev-vdW-DF2 force constants of an adsorbate by finite differences in our DFT code (68 atoms): 298 s on 16 vCPUs (AMD EPYC)."]}